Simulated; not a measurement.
{"formula": "Sc4PtGe3", "space_group": "Pmm2", "property": "relaxed structure and formation energy", "method": {"name": "r²SCAN", "program": "dft", "known_error": "On alloys and other crystals with few anions or none in our tests, it missed measured formation enthalpies by 0.05 eV per atom and volumes by 1.5% on average. Its competing phases and elements may have used any of our builds. Put on one zero, their energies agreed within 0.13 meV per atom in nine of ten, but about one magnetic run in fifty ended in another state."}, "notes": ["A learned potential took the relaxation's first steps, and DFT finished it. No distortion of lower symmetry was looked for, except any that an order of spins or orbitals brings, so the crystal may be unstable against one.", "The values with spin–orbit coupling rest on a further run, with no atom moved. All the others leave it out.", "The hull is built from a list of measured and predicted phases of these elements, in the same method. Most of those were relaxed by a learned potential and then loosely by DFT, which in a few left the potential's cell as it was.", "In our tests the cohesive energies of 22 transition metals missed by 0.4 eV per atom on average, and a compound carries its elements' errors in proportion.", "The states at the Fermi level are averaged over about 0.1 eV.", "A label such as Sc1 counts that element's sites, in the structure's order.", "The formation energy is relative to hcp Sc (ferromagnetic in r²SCAN, unlike the real metal; the moments lower that metal by about 40 meV per Sc atom), fcc Pt and diamond Ge.", "Our list of phases has no other structure of this formula, so none was compared."], "structure": {"cell": {"a": 3.901, "b": 3.867, "c": 10.163}, "sites": [["Sc", "1a", 0, 0, 0], ["Sc", "1b", 0, 0.5, 0.2809], ["Sc", "1c", 0.5, 0, 0.5086], ["Sc", "1d", 0.5, 0.5, 0.7811], ["Pt", "1a", 0, 0, 0.7323], ["Ge", "1b", 0, 0.5, 0.5535], ["Ge", "1c", 0.5, 0, 0.233], ["Ge", "1d", 0.5, 0.5, 0.0598]], "relaxed_in": "r²SCAN", "before_relaxation": {"source": "a calculated one from the Alexandria database", "space_group": "Pmm2", "cell": {"a": 3.887, "b": 3.906, "c": 10.216}, "sites": [["Sc", "1a", 0, 0, 0], ["Sc", "1b", 0, 0.5, 0.2814], ["Sc", "1c", 0.5, 0, 0.5087], ["Sc", "1d", 0.5, 0.5, 0.7816], ["Pt", "1a", 0, 0, 0.7324], ["Ge", "1b", 0, 0.5, 0.553], ["Ge", "1c", 0.5, 0, 0.2337], ["Ge", "1d", 0.5, 0.5, 0.0591]]}}, "values": {"formation_energy_eV_per_atom": -0.986, "energy_above_hull_meV_per_atom": 37, "cohesive_energy_eV_per_atom": 5.16, "band_gap_eV": 0.0, "states_at_fermi_level_per_eV_per_atom": 0.59, "unenhanced_sommerfeld_coefficient_mJ_per_K2_per_mol_of_atoms": 1.38, "density_g_per_cm3": 6.42, "volume_Å3_per_atom": 19.16, "magnetic_order": "none", "formation_energy_with_spin_orbit_eV_per_atom": -0.982, "band_gap_with_spin_orbit_eV": 0.0, "states_at_fermi_level_with_spin_orbit_per_eV_per_atom": 0.59, "dimensions_of_bonding": 3, "is_polar": true, "nearest_neighbours_Å": {"Ge–Ge": 2.61, "Pt–Ge": 2.65, "Sc–Pt": 2.72, "Sc–Ge": 2.77}, "neighbours": {"Sc1": "1 Pt at 2.72 Å, 6 Ge (4 at 2.81 and 2 at 3.07 Å) and 6 Sc (2 at 3.45 and 4 at 3.53 Å)", "Sc2": "7 Ge (1 at 2.77, 4 at 2.79 and 2 at 2.98 Å) and 6 Sc (2 at 3.45 and 4 at 3.59 Å)", "Sc3": "5 Ge (4 at 2.78 and 1 at 2.80 Å), 2 Pt at 3.00 Å and 6 Sc (2 at 3.38 and 4 at 3.59 Å)", "Sc4": "4 Pt at 2.79 Å, 3 Ge (1 at 2.83 and 2 at 3.03 Å) and 6 Sc (2 at 3.38 and 4 at 3.53 Å)", "Pt": "2 Ge at 2.65 Å and 7 Sc (1 at 2.72, 4 at 2.79 and 2 at 3.00 Å)", "Ge1": "2 Pt at 2.65 Å and 7 Sc (1 at 2.77, 4 at 2.78 and 2 at 3.03 Å)", "Ge2 and Ge3": "2 Ge at 2.61 Å and 7 Sc at 2.79 to 3.07 Å"}, "shortest_distances_of_other_pairs_Å": {"Pt–Pt": 3.87}, "lowest_mixture_of_other_formulas": [{"formula": "Sc5Ge4", "space_group": "Pnma", "share_of_atoms": 0.562, "formation_energy_eV_per_atom": -0.927, "structure_is_from": "the Materials Project"}, {"formula": "Sc2PtGe", "space_group": "P2_1/m", "share_of_atoms": 0.25, "formation_energy_eV_per_atom": -1.142, "structure_is_from": "OQMD"}, {"formula": "ScPtGe", "space_group": "Pnma", "share_of_atoms": 0.188, "formation_energy_eV_per_atom": -1.149, "structure_is_from": "the Materials Project"}], "energy_above_that_mixture_meV_per_atom": 37}, "notes_on_the_results": {"notes": ["The relaxed crystal is itself among the listed phases, one from Alexandria.", "No lower state came from starting with parallel or opposed spins."]}, "run_times": {"relaxation_and_ground_state": ["The learned potential PET-MAD, first guess at the structure, which DFT may not use (8 atoms): 17 s on 4 vCPUs (AMD EPYC).", "r²SCAN single point, 10 runs (8 atoms): from 12 s (200 k-points, light settings) to 36 s (616 k-points) on 4 vCPUs (AMD EPYC), summing to 4.2 min.", "r²SCAN single point, 2 runs (16 atoms, spin-polarised, light settings): 22 s (120 k-points) and 26 s (100 k-points) on 16 vCPUs (AMD EPYC).", "r²SCAN relaxation, 2 runs (8 atoms): 13 s (240 k-points, 5 steps) and 21 s (616 k-points, 6 steps) on 16 vCPUs (AMD EPYC).", "r²SCAN single point with band energies (8 atoms, 288 k-points, bands at 272 k-points): 13 s on 16 vCPUs (AMD EPYC).", "r²SCAN single point with density of states (8 atoms, 120 k-points, 960-point k-mesh for the density of states): 23 s on 4 vCPUs (AMD EPYC).", "r²SCAN+SOC single point with density of states (8 atoms, 120 k-points, 960-point k-mesh for the density of states): 31 s on 16 vCPUs (AMD EPYC).", "Together these used 53 vCPU-minutes."]}}